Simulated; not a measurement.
{"formula": "Sc2Fe3Ga4", "space_group": "Fmmm", "property": "orbital make-up of the electronic states", "method": {"name": "r²SCAN, with Löwdin's projections of the states", "program": "our DFT code", "known_error": "In our tests on 61 crystals, our DFT code and VASP agreed within 0.05 eV on a centre and 1 point on a share nine times in ten, but another choice of orbitals often changes a share by 10 to 60% of itself, and typically moves a centre by 0.1 eV, or by 0.3 for an early metal's d and 0.7 for a metal's p."}, "notes": ["Our DFT code projects the states on free atoms' orbitals, made orthogonal by Löwdin's method, and our own script averages over energy, so counts and shares are approximate.", "A shell's centre is the mean energy of the middle 80% of its filled states, over all its element's atoms, and its marks are the means around their 10% and 90% points. Its count includes its share of the bonds, so a formally empty shell has one too.", "Energies are from the Fermi level, and states are counted down to −12 eV, or −17 for Sc 3d, Ga 4s and Ga 4p. A shell may have gaps between its marks, so its centre is a mean and needn't be a level. Weight in a distant band can pull a mark far out, and the centre too.", "Densities of states are of both spins, and are converged to about 5%, except beside narrow peaks and in dips. Those at the Fermi level are averaged over about 0.1 eV, so beside a steep edge they take in its tail.", "The rest of the states lies in shells that aren't named, such as most elements' outer s, or in no orbital, as between the atoms. Most metals' empty p shells aren't projected on, so their neighbours' counts and shares take in part of that weight.", "The d shell of Sc is wide enough to take in part of the neighbours' states, so its weight in the filled states and at the Fermi level can be too high.", "The remaining notes are on the crystal's structure and ground state.", "r²SCAN puts the magnetic metals Cr, Fe and Co too low in energy beside many of their compounds, so one that has been made can seem unstable, most of all where that element is among its competing phases.", "r²SCAN can give a metal moments that are too large, or that the real one lacks, and can choose the wrong order."], "values": {"filled_shells": {"Sc 3d": {"electrons_per_atom": 1.9, "centre_eV": -1.82, "lower_mark_eV": -5.6, "upper_mark_eV": -0.3}, "Fe 3d": {"electrons_per_atom": 6.8, "centre_eV": -2.39, "lower_mark_eV": -4.1, "upper_mark_eV": -0.8}, "Ga 4s": {"electrons_per_atom": 1.2, "centre_eV": -6.56, "lower_mark_eV": -9.7, "upper_mark_eV": -2.0}, "Ga 4p": {"electrons_per_atom": 2.4, "centre_eV": -3.37, "lower_mark_eV": -7.8, "upper_mark_eV": -0.7}}, "states_at_the_fermi_level_per_eV_per_atom": 0.53, "mean_states_per_eV_per_atom_in_ranges_from_the_fermi_level": {"−1.5 to 0 eV": 0.78, "−0.3 to 0 eV": 0.55, "0 to 0.3 eV": 0.49, "0 to 1.5 eV": 0.65}, "shares_at_the_fermi_level_percent": {"Fe 3d": 37, "Sc 3d": 27, "Ga 4p": 24, "Ga 4s": 4, "the rest": 7}, "states_at_the_fermi_level_per_eV_per_atom_of_its_element": {"Sc 3d": 0.64, "Fe 3d": 0.59, "Ga 4s": 0.05, "Ga 4p": 0.29}}, "structure": {"cell": {"a": 5.084, "b": 8.693, "c": 12.535}, "sites": [["Sc", "8i", 0, 0, 0.3773], ["Fe", "4a", 0, 0, 0], ["Fe", "8e", 0.25, 0.25, 0], ["Ga", "16m", 0, 0.1684, 0.1657]], "relaxed_in": "r²SCAN", "starting_structure": "a calculated one from the Alexandria database"}, "ground_state": {"method": "r²SCAN", "program": "our DFT code", "energy_above_hull_meV_per_atom": 61, "magnetic_order": "ferromagnetic"}, "notes_on_the_results": {"notes": ["Within 1.5 eV of the Fermi level the density of states, per eV and atom and averaged over about 0.1 eV, is highest (1.23) at +1.40 eV. Within 1.5 eV of the Fermi level it is lowest (0.39) at +0.40 eV."]}, "run_times": {"this_property": ["Our DFT code, r²SCAN single point with density of states (9 atoms, 9×9×9 k-mesh, 16×16×16 k-mesh for the density of states, spin-polarised): 81 s on 16 vCPUs (AMD EPYC)."]}}